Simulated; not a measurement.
{"series": "A molecule breaks one of a surface atom's bonds (the proton's relay: none; the surface: Si₀.₅Ge₀.₅(100)-(2×1), with one F on each dimer atom; the site: 4; the bond: to *Ge (a back bond); the atom's end groups: F₃; the atom's bonds to the solid: 1; the earlier steps: 2 × F₂)", "what_changes": "the etchant", "about": "These values are gathered from the members' own records, and the series may have further members that aren't given here. A pair of members is compared in the methods that have both. The methods disagree on it if two put it in opposite orders, each by more than any stated margin, and it's otherwise too close to tell if one is within that margin. Signs are counted likewise. A percentage is null where the mean size is within the margin. Agreement between methods doesn't show that they're right.", "quantities": [{"quantity": "the reaction energy, in eV", "methods_and_checks": [{"for": ["F₂"], "about": "Plane-wave PAW DFT on slabs in the DFT code, with no zero-point terms. A learned potential proposed the structures, r²SCAN+rVV10 converged them, and any other method is a single point on those. Where 17 saddles from the same search were set against experiments, mostly for small molecules on silicon and metals, r²SCAN+rVV10's energy from the gas was off by 0.38 eV on average (70% of their mean size), and too low in 16. Against seven measured activation energies of eliminations from silanes, halodisilanes and germanes in the gas, r²SCAN+rVV10 with zero-point terms was off by 0.18 eV on average (8%), and missed our mark on the changes between like reactions (0.28 eV off, or about 100% of their mean size). On those molecules ωB97M-V (7%) and CCSD(T) (5%) met our marks. The highest step of one atom's removal didn't predict the measured activation energies of eight whole etches of Si and SiO₂, and missed our mark. Three of those, all by halogens or their atoms, had a stage for which no path to a stable product was found, and the other five were off by 0.8 eV on average (about 80%). RPBE has no dispersion term, so can put a state that dispersion binds, as it does a large adsorbed molecule, far too high. The methods' agreement is therefore also counted without it."}, {"for": ["HF"], "about": "Plane-wave PAW DFT on slabs in the DFT code, with no zero-point terms. A learned potential proposed the structures, r²SCAN+rVV10 converged them, and any other method is a single point on those. Where 17 saddles from the same search were set against experiments, mostly for small molecules on silicon and metals, r²SCAN+rVV10's energy from the gas was off by 0.38 eV on average (70% of their mean size), and too low in 16. Against seven measured activation energies of eliminations from silanes, halodisilanes and germanes in the gas, r²SCAN+rVV10 with zero-point terms was off by 0.18 eV on average (8%), and missed our mark on the changes between like reactions (0.28 eV off, or about 100% of their mean size). On those molecules ωB97M-V (7%) and CCSD(T) (5%) met our marks. The highest step of one atom's removal didn't predict the measured activation energies of eight whole etches of Si and SiO₂, and missed our mark. Three of those, all by halogens or their atoms, had a stage for which no path to a stable product was found, and the other five were off by 0.8 eV on average (about 80%). RPBE has no dispersion term, so can put a state that dispersion binds, as it does a large adsorbed molecule, far too high. The methods' agreement is therefore also counted without it. A value “on a cluster” is a hybrid's on the slab, corrected to the named method on a cluster that is cut from it, and so isn't independent of that hybrid's."}], "members": [{"member": "F₂", "note": "Its own record lists a doubt. A search for the etchant's first reaction there has a record of its own. Earlier steps left its group in a pit, and the value includes the relief of any strain there.", "r²SCAN+rVV10": -6.85, "HSE06-D3(BJ)": -6.68, "rev-vdW-DF2": -6.65, "RPBE": -7.01, "ωB97M-V": -6.82}, {"member": "HF", "note": "Its own record lists a doubt. Earlier steps left its group in a pit, and the value includes the relief of any strain there.", "r²SCAN+rVV10": -1.14, "HSE06-D3(BJ)": -1.08, "rev-vdW-DF2": -1.09, "RPBE": -1.69, "ωB97M-V on a cluster": -1.15}], "agreement": {"margin": 0.03, "all methods but RPBE and ωB97M-V on a cluster": {"on_each_member's_sign": {"agree": 2, "disagree": 0}, "on_each_pair's_order": {"agree": 1, "disagree": 0}}, "all methods": {"on_each_member's_sign": {"agree": 2, "disagree": 0}, "on_each_pair's_order": {"agree": 1, "disagree": 0}}, "HSE06-D3(BJ) against r²SCAN+rVV10": {"on_each_member's_sign": {"agree": 2, "disagree": 0}, "on_each_pair's_order": {"agree": 1, "disagree": 0}, "mean_difference": 0.115, "mean_absolute_difference_as_percent_of_the_mean_size": 2.9, "mean_absolute_difference_in_changes_between_members_as_percent_of_their_mean_size": 1.9}, "rev-vdW-DF2 against r²SCAN+rVV10": {"on_each_member's_sign": {"agree": 2, "disagree": 0}, "on_each_pair's_order": {"agree": 1, "disagree": 0}, "mean_difference": 0.125, "mean_absolute_difference_as_percent_of_the_mean_size": 3.1, "mean_absolute_difference_in_changes_between_members_as_percent_of_their_mean_size": 2.6}, "RPBE against r²SCAN+rVV10": {"on_each_member's_sign": {"agree": 2, "disagree": 0}, "on_each_pair's_order": {"agree": 1, "disagree": 0}, "mean_difference": -0.355, "mean_absolute_difference_as_percent_of_the_mean_size": 8.9, "mean_absolute_difference_in_changes_between_members_as_percent_of_their_mean_size": 6.8}}}]}